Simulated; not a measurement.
{"formula": "Sc4CoSb", "space_group": "C2/c", "property": "a calculation that gave no result", "of": {"calculation": "the spins' linear response", "settings": {"transition": "Curie", "functional": "r2SCAN"}}, "method": {"name": "the spins' linear response, for the crystal as relaxed in r²SCAN", "program": "dft"}, "notes": ["The remaining notes are on the crystal's structure and ground state.", "r²SCAN puts the magnetic metals Cr, Fe and Co too low in energy beside many of their compounds, so one that has been made can seem unstable, most of all where that element is among its competing phases."], "caution": "The crystal's structure or ground state is in some doubt; see the notes after the results.", "structure": {"cell": {"a": 8.268, "b": 12.362, "c": 5.571, "beta": 113.39}, "sites": [["Sc", "8f", 0.1082, 0.1657, 0.0672], ["Sc", "8f", 0.2241, 0.4285, 0.3501], ["Co", "4e", 0, 0.0003, 0.25], ["Sb", "4e", 0, 0.6286, 0.25]], "relaxed_in": "r²SCAN", "starting_structure": "a calculated one from the Alexandria database"}, "ground_state": {"method": "r²SCAN", "program": "dft", "energy_above_hull_meV_per_atom": 54, "magnetic_order": "ferromagnetic", "kind_of_order_is_decided_in_this_method": false}, "notes_on_the_results": {"notes": ["The calculation in r²SCAN gave no ordering temperature. The response couldn't be completed, as happens where a moment dies on the finer mesh or the state is unstable, so there are no values.", "The remaining notes are on the crystal's structure and ground state.", "The magnetic order is undecided, since the lowest states are too close to rank with confidence. DFT often gives a metal weak moments that the real one lacks, so this one's may not be real."]}, "run_times": {"this_calculation": ["r²SCAN single point (12 atoms, 60 k-points, spin-polarised, light settings): 58 s on 4 vCPUs (AMD EPYC).", "r²SCAN single point with exchange couplings, stopped by an error (12 atoms, 350 k-points, spin-polarised): 8.6 min on 16 vCPUs (AMD EPYC).", "Together these used 2.4 vCPU-hours."]}}